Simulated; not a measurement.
{"formula": "K", "space_group": "Im-3m", "property": "the elastic constants, and the bulk, shear and Young's moduli", "method": {"name": "small strains, starting from the crystal as relaxed in AM05", "program": "VASP 6.6.1", "run_in": "AM05", "as_run": ["VASP strained the relaxed crystal, in AM05."], "in_general": "The cell is strained slightly along each independent direction, its atoms are relaxed, and the elastic constants are read from the stresses, in the ground state's own method and magnetic order. The moduli are Hill's means for a dense polycrystal at 0 K. They say how a perfect crystal gives at first, and nothing of when it yields or breaks. Our DFT code, VASP or ABINIT gives the forces and stresses, and our own scripts fit the constants to them. Outside our DFT code they also relax the atoms, and they correct VASP's stress for its cutoff."}, "notes": ["VASP strained the relaxed crystal, in AM05."], "caution": "Some of these results are doubtful; see the notes after them.", "structure": {"cell": {"a": 5.293}, "sites": [["K", "2a", 0, 0, 0]], "relaxed_in": "AM05", "starting_structure": "a measured one from the Crystallography Open Database"}, "values": {"bulk_modulus_in_GPa": 3.4, "shear_modulus_in_GPa": 1.3, "Young's_modulus_in_GPa": 3.4}, "notes_on_the_results": {"notes": ["Elastic constants in GPa (atoms relaxed under strains of about 2%): C₁₁ = 3.9, C₁₂ = 3.2, C₄₄ = 2.8.", "A polycrystal, by Hill's mean: bulk modulus 3.4 GPa, shear modulus 1.3 GPa, Young's modulus 3.4 GPa, Poisson's ratio 0.33. The crystal is so anisotropic that the mean is only a rough guide, since Reuss's and Voigt's bounds put the shear modulus between 0.8 and 1.8 GPa."]}, "run_times": {"this_calculation": ["The learned potential PET-OMat, finite-difference Hessian to precondition DFT's relaxation, 2 runs (1 atom): 1 s each on 4 vCPUs (AMD EPYC).", "VASP, AM05 relaxation in a fixed cell for the elastic constants, 2 runs (1 atom, 18×18×18 k-mesh, 1 step): 59 s to 1.8 min each on 16 vCPUs (AMD EPYC).", "Together these used 44 vCPU-minutes."]}}